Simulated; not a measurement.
{"formula": "CaPd2P2", "space_group": "P4/nmm", "property": "plasma frequency and Fermi velocity", "method": {"name": "r²SCAN", "program": "The DFT code and BoltzTraP2 26.3.1", "known_error": "In our tests on 28 metals, its plasma frequencies missed the measured ones by 13% in the median and were mostly too high, most of all in the magnets Fe and FeSn, at 1.7 and 2.6 times the measured."}, "notes": ["BoltzTraP2 interpolated the bands from 765 irreducible k-points. The sums over the Fermi surface are at 300 K, without spin–orbit coupling. The plasma frequency is Drude's, unscreened. All electrons are taken to have one mean free path λ, which isn't calculated. Correlations that make electrons heavier are left out."], "caution": "The crystal's structure or ground state is in some doubt; see the notes after the results.", "structure": {"origin_choice": 2, "cell": {"a": 4.213, "c": 9.711}, "sites": [["Ca", "2c", 0.25, 0.25, 0.254], ["Pd", "2a", 0.75, 0.25, 0], ["Pd", "2c", 0.25, 0.25, 0.6224], ["P", "2b", 0.75, 0.25, 0.5], ["P", "2c", 0.25, 0.25, 0.8646]], "relaxed_in": "r²SCAN", "starting_structure": "a guess, made by putting other elements into a structure that a learned potential had relaxed, and scaling its cell"}, "values": {"plasma_frequency_eV": 4.15, "rms_fermi_velocity_1e5_m_per_s": 5.46, "resistivity_times_mean_free_path_1e-16_ohm_m2": 17.0, "lowest_plasma_frequency_eV": 3.14, "highest_plasma_frequency_eV": 4.57, "resistivity_times_mean_free_path_along_best_axis_1e-16_ohm_m2": 14.0, "resistivity_times_mean_free_path_along_worst_axis_1e-16_ohm_m2": 29.8}, "ground_state": {"method": "r²SCAN", "program": "dft", "energy_above_hull_meV_per_atom": 94, "magnetic_order": "none"}, "notes_on_the_results": {"notes": ["The plasma frequency is 4.57 eV in the ab plane and 3.14 along c, with a root mean square of 4.15. On their own k-mesh, these sums have 0.38 states per eV and atom at the Fermi level.", "The resistivity times λ is 14.0 × 10⁻¹⁶ Ω m² in the ab plane and 29.8 along c, with a harmonic mean of 17.0.", "The remaining notes are on the crystal's structure and ground state.", "The crystal lies 94 meV per atom above another structure of this formula, one from the Materials Project in space group I4/mmm."]}, "run_times": {"this_property": ["r²SCAN single point with band energies (10 atoms, 256 k-points, bands at 56 k-points): 21 s on 4 vCPUs (Intel Xeon).", "r²SCAN single point with band energies, 6 runs (10 atoms, 256 k-points): from 11 s (bands at 126 k-points) to 31 s (bands at 320 k-points) on 16 vCPUs (Intel Xeon), summing to 1.8 min.", "BoltzTraP2, band interpolation and Boltzmann transport, 4 runs (10 atoms, 5 bands): from 4 s (56 irreducible k-points) to 8 s (765 irreducible k-points) on 4 vCPUs (Intel Xeon), summing to 23 s.", "Together these used 32 vCPU-minutes."]}}